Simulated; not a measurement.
{"formula": "MoOF3", "space_group": "Cm", "property": "lattice thermal conductivity", "of": {"temperature_K": 600}, "method": {"name": "the phonons' Boltzmann equation with three-phonon, four-phonon and isotope scattering but none by spins, and wave-like tunnelling between branches, on forces from r²SCAN+U+rVV10", "program": "The DFT code, phono3py 4.13 and FourPhonon 1.3, with our own scripts for the force constants", "known_error": "Our test against measurement left out runs that failed such a check."}, "notes": ["Those differ slightly, which adds to the error of any difference between the runs, and can by itself fail a check.", "The crystal is taken as perfectly ordered, and any mixing of its elements on one kind of site, as in a solid solution, would usually lower the conductivity, and greatly if their masses differ widely.", "An element's sites are numbered in the order in which the structure lists them.", "Wavevectors q are in the reciprocal axes of the conventional cell. After ≡ comes the shortest equivalent one.", "The remaining notes are on the crystal's structure and ground state.", "r²SCAN+U+rVV10 can choose the wrong magnetic order, or give one to a crystal that really has none.", "With a U, an order of the d orbitals can distort a crystal far more than it really does."], "caution": "Some of these results are doubtful; see the notes after them.", "values": {"conductivity_W_per_m_K": null}, "structure": {"cell": {"a": 5.554, "b": 8.031, "c": 5.56, "beta": 90.1}, "sites": [["Mo", "2a", 0, 0, 0], ["Mo", "2a", 0.4527, 0, 0.501], ["O", "2a", 0.1994, 0, 0.2407], ["O", "2a", 0.2005, 0, 0.7599], ["F", "2a", 0.7046, 0, 0.2515], ["F", "2a", 0.7093, 0, 0.7652], ["F", "4b", 0.4223, 0.2769, 0.0099], ["F", "4b", 0.4543, 0.2342, 0.5099]], "relaxed_in": "r²SCAN+U+rVV10 (U = 2.7 eV on Mo)", "starting_structure": "a calculated one from the Alexandria database"}, "ground_state": {"method": "r²SCAN+U+rVV10", "program": "dft", "energy_above_hull_meV_per_atom": 2, "magnetic_order": "antiferromagnetic"}, "notes_on_the_results": {"notes": ["The conductivity isn't settled, since much of the heat would pass by tunnelling between modes, which this method overestimates in a crystal of weakly bound layers, chains or molecules.", "The solution itself came to 2.30 W/(m K), as a mean over directions. That and the figures below may be far off, and count as no values. The force constants were fitted to the forces in 70 randomly displaced supercells, with Born charges found by perturbation theory with PBEsol+U, on the crystal as relaxed in that, with a U of 4.38 eV on Mo.", "By direction, the solution came to 2.90 W/(m K) along a, 0.85 along b and 3.14 along c. The lowest isn't settled, since much of it is tunnelling between modes, which this method overestimates across weakly bound layers or chains.", "The forces are those of the antiferromagnetic state that was calculated, at 0 K. Its spins or orbitals then have less symmetry than the crystal, so the fit averages the force constants over their domains, and misses the harmonic forces by 2.1%. Heat that the spins carry is left out, and so is their scattering of phonons. That scattering would lower the lattice's part, above all where the spins are disordered. In our test at 300 K, MnF₂, MnO and MnTe, and NiO and Fe₂O₃ with a U, came out at 0.7 to 1.4 times their measured conductivities, but Cr₂O₃ at 3.4 times.", "The heat capacity is 3.11 MJ/(m³ K). In displacements as large as classical thermal motion's, the cubic forces are 24% of the harmonic ones. The strongest bonds set that figure, which says little of a loosely held atom. Over all the modes, most of which carry little heat, the phonons' widths are on average 6.2% of their frequencies, and would be 3.7% without four-phonon scattering. Four-phonon collisions make 32% of the scattering of those that carry the heat.", "Half of the heat is carried by phonons below 81 cm⁻¹, and nine tenths below 281, in a spectrum that reaches 947 and whose widest gap runs from 755 to 827. Half is carried by free paths of over 4.1 nm, in modes that hold 1.9% of the heat capacity. Half is carried by phonons that are faster than 3.1 km/s, and half by those that live longer than 1.2 ps. These medians follow whichever modes still carry the heat, so more scattering can raise them.", "By frequency, in steps of 100 cm⁻¹ from zero, the shares of the heat are 62, 24, 5, 2, 1, 1 and 2%, with 4% above 700. By branch, counted from the lowest at each wavevector, the first 6 carry 14, 27, 24, 4, 4 and 5%, and the other 24 together 22%.", "These are the 8 modes with the largest shares of the heat on this mesh of 810 wavevectors, each with its number of equivalent wavevectors, its frequency, speed and lifetime, and their joint share: branch 3 at q = (1/9, 1/5, 0), ×4, 49 cm⁻¹, 5.9 km/s, 4.4 ps, 2.4%; branch 3 at q = (1/9, 0, 0), ×2, 45 cm⁻¹, 6.4 km/s, 7.1 ps, 2.2%; branch 3 at q = (0, 1/5, 1/9), ×4, 48 cm⁻¹, 5.7 km/s, 3.3 ps, 1.7%; branch 2 at q = (0, 1/5, 1/9), ×4, 41 cm⁻¹, 5.5 km/s, 3.4 ps, 1.6%; branch 3 at q = (0, 0, 1/9), ×2, 43 cm⁻¹, 5.9 km/s, 5.0 ps, 1.4%; branch 2 at q = (0, 0, 1/9), ×2, 38 cm⁻¹, 5.8 km/s, 5.1 ps, 1.4%; branch 3 at q = (1/9, 1/5, −1/9), ×4, 77 cm⁻¹, 7.3 km/s, 1.6 ps, 1.1%; branch 2 at q = (1/9, 1/5, 0), ×4, 36 cm⁻¹, 4.8 km/s, 3.1 ps, 1.1%. The modes nearest Γ also stand for the longer waves that the mesh misses, so their shares, and those of the lowest frequencies, depend on the mesh. The four-phonon rates are sampled at random, so the lifetime and share of a mode that is scattered mostly that way can be far off.", "It would be 48% higher without four-phonon scattering, the same with one isotope of each element, and the same by relaxation times, which treat every collision as resisting the flow. Tunnelling between modes gives 23% of it, or 0.54 W/(m K), which is left out of the shares of the heat above. Our own correction for the longest sound waves, which phono3py's mesh samples poorly, gives 7% of the conductivity. In grains of 100 nm, whose walls scatter every phonon, it is 2.14 W/(m K), or 93% as much. That includes 0.54 W/(m K) of tunnelling, which was calculated again with the walls' scattering added to the modes' widths. Of the heat in those grains, tunnelling aside, half is carried below 86 cm⁻¹ and nine tenths below 311, and the lowest three branches carry 62%. Tunnelling isn't calculated again for the mean values without four-phonon scattering and with one isotope of each element, but is held at 0.54 W/(m K).", "By the fitted force constants, the lowest optical mode at Γ is 81 cm⁻¹, with 79% of its kinetic energy on F (70% on F4) and 17% on Mo; and the lowest mode of the waves that double the cell, at the zone-boundary point q = (1, 0, 0) ≡ (0, 1, 0), is 54 cm⁻¹, with 77% of its kinetic energy on Mo (41% on Mo2 and 36% on Mo1), 13% on F and 10% on O. A mode can be low because its atoms are heavy, so these shares needn't show which atom is held most loosely.", "At 600 K its phonons are strongly damped. Heat then also shifts their frequencies, which is left out, and can change the value by a third or more.", "A separate calculation of its harmonic spectrum, by frozen waves, found no imaginary mode at its own wavevectors.", "The remaining notes are on the crystal's structure and ground state.", "The crystal's relaxation began in space group Cmcm with 10 atoms in the primitive cell, and didn't keep that symmetry.", "The gap in r²SCAN+U+rVV10 may be too narrow, but a U on Mo or W can also open a gap in a crystal that is really a metal."]}, "run_times": {"this_property": ["Drawing of randomly displaced supercells: 2 s on 4 vCPUs (AMD EPYC).", "r²SCAN+U+rVV10 single point, 3 runs (2×2×2 k-mesh, spin-polarised): from 29 s to 2.7 min (both of those: 60 atoms) on 16 vCPUs (AMD EPYC), summing to 5.2 min.", "r²SCAN+U+rVV10 single point, with its SCF unconverged, 4 runs (spin-polarised): from 18 min (80 atoms, 12 k-points) to 51 min (100 atoms, 18 k-points) on 16 vCPUs (AMD EPYC), summing to 1.9 h.", "r²SCAN+U+rVV10 single point, 4 runs (spin-polarised): from 17 min (60 atoms, 3×3×3 k-mesh) to 90 min (100 atoms, 18 k-points) on 32 vCPUs, summing to 3.3 h.", "r²SCAN+U+rVV10 single point, 67 runs (spin-polarised): from 38 s (60 atoms, 12 k-points) to 5.5 min (100 atoms, 2×2×2 k-mesh) on 16 vCPUs (AMD EPYC), summing to 2.0 h.", "PBEsol+U single point, 4 runs (20 atoms, spin-polarised): from 14 s (24 k-points, light settings) to 24 s (40 k-points) on 4 vCPUs (AMD EPYC), summing to 76 s.", "PBEsol+U search for the lowest filling of the orbitals, 2 runs (20 atoms, 12 k-points, spin-polarised, light settings): 12 to 54 s each on 4 vCPUs (AMD EPYC).", "PBEsol+U relaxation, 3 runs (20 atoms, spin-polarised): from 14 s (40 k-points, 2 steps) to 38 s (40 k-points, 14 steps) on 16 vCPUs (AMD EPYC), summing to 85 s.", "PBEsol+U single point with band energies, 2 runs (20 atoms, 168 k-points, spin-polarised): 34 s (bands at 54 k-points) and 53 s (bands at 143 k-points) on 16 vCPUs (AMD EPYC).", "PBEsol+U DFPT permittivity and Born charges with their ground state (20 atoms, 60 k-points, 96-point k-mesh for the field's response in a reduced basis, spin-polarised): 4.1 min on 16 vCPUs (AMD EPYC).", "phono3py and FourPhonon, phonon Boltzmann transport with three-phonon scattering and randomly sampled four-phonon processes, after a fit of force constants to given forces (10 atoms, 810 three-phonon q-points): 8.2 min on 16 vCPUs (AMD EPYC).", "Together these used 173 vCPU-hours."]}}